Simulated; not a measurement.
{"formula": "ScPO4", "space_group": "I4_1/amd", "property": "the electronic and static permittivities, Born charges and optical vibrations at Γ", "method": {"name": "the dielectric response, starting from the crystal as relaxed in PBE", "program": "our DFT code", "run_in": "PBE", "as_run": ["Our DFT code calculated the response to a field and the vibrations at Γ by perturbation theory in PBE, for the relaxed crystal."], "by_quantity": ["birefringence: PBE, of the electrons alone, at long wavelengths; in size", "refractive index: PBE, of the electrons alone, at long wavelengths"], "in_general": "Perturbation theory gives the electronic permittivity and, except in most magnets, the Born charges. Where it can't take the ground state's functional, another stands in. Harmonic vibrations give the ions' part. Against measurements, r²SCAN's electronic permittivity was typically 5% off (HSE06's 2%), at worst 31% high or 66% low, and the top frequency 3%. Across 120 crystals, r²SCAN's static permittivity was typically 4% off below 20, and 21% above. Our DFT code gives the electrons' response and force constants. A repeat uses VASP. Our own scripts take slopes where runs give only forces or Berry phases, impose symmetry and sum rules, find the modes, and apply Gonze and Lee's formulas."}, "notes": ["Our DFT code calculated the response to a field and the vibrations at Γ by perturbation theory in PBE, for the relaxed crystal."], "structure": {"origin_choice": 2, "cell": {"a": 6.673, "c": 5.822}, "sites": [["Sc", "4a", 0, 0.75, 0.125], ["P", "4b", 0, 0.25, 0.375], ["O", "16h", 0, 0.0707, 0.205]], "relaxed_in": "PBE", "starting_structure": "a measured one from the Crystallography Open Database"}, "values": {"electronic_permittivity": 3.8, "static_permittivity": 12.5, "refractive_index": 1.95, "birefringence": 0.154, "lowest_optical_vibration_at_Γ_in_cm⁻¹": 126, "highest_vibration_at_Γ_without_the_longitudinal_shift_in_cm⁻¹": 1033, "highest_vibration_at_Γ_with_the_longitudinal_shift_in_cm⁻¹": 1151}, "notes_on_the_results": {"notes": ["Electronic permittivity ε∞, with the ions held: 3.60 in the plane of a and b and 4.21 along c, with a mean of 3.80. Well below the gap and above the vibrations, the mean gives a refractive index of 1.950, and the birefringence is 0.154, with the higher index for a field along c.", "Born charges in e, as means over directions: Sc +4.04, P +3.88 (principal values +3.41, +3.41 and +4.81), O −1.98 (principal values −3.02, −1.89 and −1.02).", "Static permittivity, with the ions free and the cell held: 11.7 in the plane of a and b and 14.2 along c, with a mean of 12.5. Of the 8.72 that the ions add to the mean, 4.45 comes from the vibration at 246 cm⁻¹ (kinetic energy 67% Sc and 26% O) and 2.96 from that at 308 cm⁻¹ (60% Sc and 40% O). The polar vibrations' mean frequency, weighted by what each adds and taken over inverse squares, is 284 cm⁻¹.", "Optical vibrations at Γ, without the longitudinal shift, run from 126 to 1033 cm⁻¹, and number 33. The lowest one's kinetic energy is 100% O, and the highest one's 62% O and 38% P. With the field that a long polar wave brings, the highest frequency in any direction is 1151 cm⁻¹, and that vibration's kinetic energy is 53% O and 47% P."]}, "run_times": {"this_calculation": ["Our DFT code, PBE DFPT Γ-point phonons, permittivity and Born charges with their ground state (12 atoms, 4×4×4 k-mesh): 52 s on 4 vCPUs (AMD EPYC)."]}}